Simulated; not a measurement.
{"formula": "Tl2CrUS4", "space_group": "P2/m", "property": "band gap", "method": {"name": "HSE06, without phonons or spin–orbit coupling", "program": "dft", "known_error": "We have no test on such magnets, and in our tests on four magnetic dioxides of actinides HSE06 missed the measured gap by 0.3 eV on average."}, "notes": ["The least direct gap is taken within one spin.", "Spin–orbit coupling, which is left out, may narrow or close this gap.", "In our tests on 202 insulators with thallium, it took 0.15 eV off the gap in the median, and up to 1.0.", "HSE06 can open a false gap in a magnetic chalcogenide, pnictide or intermetallic compound of V, Cr, Fe, Co or Ni that is really a metal, or make a real gap far too wide: in one of our tests three times the measured one.", "HSE06 with spin–orbit coupling isn't set up here for magnets.", "Coordinates of k are in the reciprocal axes of the conventional cell.", "The remaining notes are on the crystal's structure and ground state.", "A partly filled 5f shell has several states in r²SCAN, and a calculation can end in one that is up to 0.1 eV per atom above the lowest, with another gap and another ranking of the magnetic orders.", "The ground state's moments on uranium are the spins alone, without the orbital moments that spin–orbit coupling brings. The real moments on uranium, and their order, may be quite different, or they may vanish.", "r²SCAN puts the filled 5f levels of uranium too high and the empty ones too low, which can close a gap, and then makes its magnetic order unreliable.", "Without a U, r²SCAN can turn an insulating sulfide or selenide with moments into a metal, as r²SCAN did GaV₄S₈ in our tests, though most such metals had no gap in HSE06 either.", "r²SCAN can give a metal moments that are too large, or that the real one lacks, and can choose the wrong order."], "caution": "Some of these results are doubtful; see the notes after them.", "structure": {"cell": {"a": 6.528, "b": 3.897, "c": 7.922, "beta": 106.11}, "sites": [["Tl", "1a", 0, 0, 0], ["Tl", "1e", 0.5, 0.5, 0], ["Cr", "1f", 0, 0.5, 0.5], ["U", "1g", 0.5, 0, 0.5], ["S", "2m", 0.2102, 0, 0.6824], ["S", "2n", 0.2465, 0.5, 0.3055]], "relaxed_in": "r²SCAN", "starting_structure": "a calculated one from the Alexandria database"}, "values": {"band_gap_eV": 0.07, "gap_type": "indirect", "valence_top_at": "zone-boundary point k = (0.5, 0, −0.5)", "conduction_bottom_at": "zone-boundary point k = (0.5, 0.5, −0.5)", "least_direct_gap_eV": 0.22, "least_direct_gap_at": "Γ", "band_gap_with_spin_orbit_eV": null}, "ground_state": {"method": "r²SCAN", "program": "dft", "energy_above_hull_meV_per_atom": 64, "band_gap_eV": 0.0, "band_gap_with_spin_orbit_eV": 0.0, "magnetic_order": "ferromagnetic"}, "notes_on_the_results": {"notes": ["Both edges belong to the majority spin.", "HSE06's state is the lower of two that were found with the d or f orbitals filled differently, by 2 meV per atom."]}, "run_times": {"this_property": ["HSE06 single point with band energies, 3 runs (8 atoms, 72 k-points, spin-polarised): from 20 min (bands at 8 k-points) to 26 min (bands at 13 k-points) on 16 vCPUs (Intel Xeon), summing to 70 min.", "PBEsol+U single point, 2 runs (8 atoms, 18 k-points, spin-polarised): 8 to 27 s each on 4 vCPUs (Intel Xeon).", "PBEsol+U search for the lowest filling of the orbitals (8 atoms, 18 k-points, spin-polarised, light settings): 2.1 min on 4 vCPUs (Intel Xeon).", "Together these used 19 vCPU-hours."]}}